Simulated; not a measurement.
{"formula": "AcSF", "space_group": "P4/nmm", "property": "point defect", "of": {"defect": "interstitial Ac"}, "method": {"name": "DD-RSH-CAM supercell at one k-point, with the atoms held where r²SCAN left them after a search in PBEsol, and corrected for its size", "program": "VASP 6.6.1, with our DFT code for the band gap and the permittivities, and pydefect 0.10.1 for the correction", "known_error": "This sort of defect wasn't checked systematically, but donors' levels deeper than 0.1 eV were 0.4 eV from measured ones on average, and anion vacancies' 0.2 eV."}, "notes": ["Charges from +3 to +1 were calculated, in a supercell of 48 atoms whose images lie 11.0 Å apart. There, at one mean-value k-point, away from Γ, VASP relaxed ten defect structures with PBEsol, and then, with r²SCAN, the best at each charge that the defect held. A relaxation stops, often at its first step in the second functional, once it is predicted to gain under 4 meV more in the first or 8 meV in the second, and that gain is counted. One that runs out of steps may have up to 50 meV left. The size correction (after Kumagai and Oba) uses a static permittivity of 15.4 to 15.9 by axis.", "Only its likeliest places were calculated, so a lower one may have been missed. Only the nearest neighbours are listed, so longer bonds may be left out.", "In our tests on seven alkali halides, DD-RSH-CAM's gap was within 0.45 eV of the measured one in five, and 0.8 and 1.3 eV too wide in the two fluorides. So this gap may be too wide, and levels may lie nearer one edge or both than is given.", "The remaining notes are on the crystal's structure and ground state.", "The gap in r²SCAN is typically 20 to 30% too narrow, by our tests."], "structure": {"origin_choice": 2, "cell": {"a": 4.218, "c": 7.1}, "sites": [["Ac", "2c", 0.25, 0.25, 0.2299], ["S", "2c", 0.25, 0.25, 0.6566], ["F", "2a", 0.75, 0.25, 0]], "relaxed_in": "r²SCAN", "starting_structure": "a guess, made by putting other elements into another crystal's structure, and relaxing or resizing it with learned potentials"}, "values": {"host_band_gap_eV": 3.58, "stable_charges": null, "transition_levels": [{"charges": "+3/+2", "above_valence_band_eV": null, "below_conduction_band_eV": null}, {"charges": "+2/+1", "above_valence_band_eV": null, "below_conduction_band_eV": null}, {"charges": "+1/0", "above_valence_band_eV": null, "below_conduction_band_eV": null}]}, "ground_state": {"method": "r²SCAN", "program": "our DFT code", "energy_above_hull_meV_per_atom": 0, "magnetic_order": "none"}, "notes_on_the_results": {"notes": ["VASP then ran DD-RSH-CAM on two of the defect's structures and on the perfect cell, with the atoms held. Those are the states that were stable in r²SCAN or might become so, and the hybrid hasn't tested any other charge. The valence-band top is the perfect cell's highest level, moved by r²SCAN's step from its k-point to the true top, and the gap of 3.6 eV is DD-RSH-CAM's by our DFT code. These values leave out spin–orbit coupling, which narrows the ground state's gap by 0.07 eV. DD-RSH-CAM's share of exact exchange falls from 100% at short range to 22% at long range, which is the inverse of the crystal's electronic permittivity, and is half way between at 0.4 Å.", "As the Fermi level rises through the gap, the defect's charge seems to go from +3 to +2, then +1, then 0. (+3/+2) isn't settled: at a charge of +2, the study in r²SCAN, with self-interaction taken out, traps its electron, and the hybrid binds it less than that study does, and by under 0.6 eV if at all, on a structure from that study. (+2/+1) isn't settled: at a charge of +2, the study in r²SCAN, with self-interaction taken out, traps its electron, and the hybrid binds it less than that study does, and by under 0.6 eV if at all, on a structure from that study. (+1/0) isn't settled: at a charge of +1, a further electron may well be held like the one before it, but this method can't show by how much. It isn't known whether the defect can turn negative.", "Counting from the valence-band top, the study from r²SCAN's energies, in HSE06's gap of 2.9 eV, has (+3/+2) at 2.59 eV; (+2/+1) not settled; (+1/0) not settled. That puts (+3/+2) 0.33 eV below HSE06's conduction-band bottom. That study's energy at a charge of +2 isn't plain r²SCAN's, whose self-interaction tends to spread a carrier. The trapped electron's energy is taken from its orbital, as calculated in the same structure without that carrier. Not all of that study's levels are settled.", "At a charge of +3, it has 4 S at 2.55 to 3.04 Å and 1 Ac at 3.06 Å, and one Ac atom has moved 1.3 Å away from it.", "With self-interaction taken out, the study in r²SCAN traps an electron 0.33 eV from the conduction-band bottom, at a charge of +2. Methods can differ by half an eV or more on such a carrier, even on one structure.", "These further numbers aren't settled. A state at a charge of +2 isn't counted, since a carrier is bound less than in r²SCAN with its self-interaction taken out. If it is counted, then by DD-RSH-CAM's own states, at +3 and +2, (+3/+2) lies 0.19 eV below the conduction-band bottom."]}, "run_times": {"this_property": ["Our DFT code, r²SCAN DFPT permittivity and Born charges with their ground state (6 atoms, 128 k-points, 128-point k-mesh for the field's response in a reduced basis, 864-point k-mesh for the sum of the electric susceptibility): 3.6 min on 4 vCPUs (Intel Xeon).", "Our DFT code, RPA@r²SCAN dielectric matrix at one q-point with its ground state (6 atoms, 4 k-points, 1,134 empty bands, 150 eV screening cutoff): 17 s on 16 vCPUs (Intel Xeon).", "Our DFT code, DD-RSH-CAM single point (6 atoms, 64 k-points): 13 s on 16 vCPUs (AMD EPYC).", "Our DFT code, DD-RSH-CAM's screened stand-in single point with band energies (6 atoms, 64 k-points, bands at 1 k-point): 58 s on 16 vCPUs (Intel Xeon).", "Our DFT code, r²SCAN single point (6 atoms, 64 k-points): 4 s on 4 vCPUs (Intel Xeon).", "Our DFT code, HSE06 single point with band energies (6 atoms, 64 k-points, bands at 1 k-point): 24 s on 16 vCPUs (AMD EPYC).", "Our DFT code, r²SCAN single point with band energies (6 atoms, 144 k-points, bands at 4 k-points): 7 s on 4 vCPUs (Intel Xeon).", "Our DFT code, r²SCAN DFPT Γ-point phonons, permittivity and Born charges with their ground state (6 atoms, 128 k-points, 128-point k-mesh for the field's response in a reduced basis, 864-point k-mesh for the sum of the electric susceptibility): 65 s on 16 vCPUs (Intel Xeon).", "pydefect, finite-size charge corrections, 21 runs: 2 to 5 s each on 4 vCPUs, summing to 53 s.", "Its runs, timed or not, include those on the perfect crystal, and the semilocal search for the defect's structures."]}}